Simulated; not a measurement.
{"formula": "HfS2", "space_group": "Fd-3m", "property": "point defect", "of": {"defect": "Zr on Hf's site"}, "method": {"name": "HSE06 supercell at one k-point, with the atoms held where r²SCAN left them after a search in PBEsol, and corrected for its size", "program": "VASP 6.6.1, with our DFT code for the band gap and the permittivities, and pydefect 0.10.1 for the correction", "known_error": "Twelve levels of V to Ni in five semiconductors, none an oxide or halide, lay 0.2 eV too near the valence band on average and up to 0.75; those tests had no 4d or 5d guest."}, "notes": ["Where Zr has a partly filled d or f shell, its levels are less sure, since its structures and spins come from semilocal functionals, and a hybrid too can misplace such a shell.", "An electron that might trap itself beside it wasn't sought. Only the nearest neighbours are listed, so longer bonds may be left out."], "values": {"host_band_gap_eV": 1.43, "stable_charges": [0], "transition_levels": []}, "structure": {"origin_choice": 2, "cell": {"a": 10.359}, "sites": [["Hf", "16c", 0, 0, 0], ["S", "32e", 0.246, 0.246, 0.246]], "relaxed_in": "r²SCAN", "starting_structure": "a calculated one from the Alexandria database"}, "ground_state": {"method": "r²SCAN", "program": "our DFT code", "energy_above_hull_meV_per_atom": 9, "magnetic_order": "none"}, "notes_on_the_results": {"notes": ["Charges from +2 to −2 were calculated, in a supercell of 48 atoms whose images lie 10.4 Å apart. There, at one mean-value k-point, away from Γ, VASP relaxed 13 defect structures with PBEsol, and then, with r²SCAN, the best at each charge that the defect held. A relaxation stops, often at its first step in the second functional, once it is predicted to gain under 4 meV more in the first or 8 meV in the second, and that gain is counted. One that runs out of steps may have up to 50 meV left. The size correction (after Kumagai and Oba) uses a static permittivity of 34.", "VASP then ran HSE06 on two of the defect's structures and on the perfect cell, with the atoms held. Those are the states that were stable in r²SCAN or might become so, with any other spin that lay lowest in PBEsol but that neither of the two could hold, and the hybrid hasn't tested any other charge. The valence-band top is the perfect cell's highest level, moved by r²SCAN's step from its k-point to the true top, and the gap of 1.4 eV is HSE06's by our DFT code. These values leave out spin–orbit coupling, which narrows the ground state's gap by 0.05 eV.", "The defect is neutral at every Fermi level, with no level found in the gap. No positive state was found to be stable in the gap (though the crossing (+2/0) lies only 0.01 eV inside the valence band). No negative state was found to be stable in the gap.", "Counting from the valence-band top, the study from r²SCAN's energies, in the same gap, has no level in the gap.", "At a charge of 0, it has 6 S at 2.57 Å, where Hf had 6 S at 2.55 Å.", "The remaining notes are on the crystal's structure and ground state.", "The crystal lies 9 meV per atom above another structure of this formula, one from the Materials Project in space group P-3m1.", "At its size, the gap in r²SCAN is typically 20 to 40% too narrow, by our tests, and can be under half the real one."]}, "run_times": {"this_property": ["Our DFT code, HSE06 single point (12 atoms, 4×4×4 k-mesh): 33 s on 16 vCPUs (AMD EPYC).", "Our DFT code, r²SCAN single point with band energies (12 atoms, 4×4×4 k-mesh, bands at 4 k-points): 11 s on 4 vCPUs (AMD EPYC).", "Our DFT code, r²SCAN DFPT Γ-point phonons, permittivity and Born charges with their ground state (12 atoms, 5×5×5 k-mesh, further k-points of its own for the field's response): 56 s on 16 vCPUs (AMD EPYC).", "pydefect, finite-size charge corrections, 16 runs: 2 to 3 s each on 4 vCPUs, summing to 40 s.", "Its runs, timed or not, include those on the perfect crystal, and the semilocal search for the defect's structures."]}}